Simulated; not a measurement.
{"formula": "Pd2MnAl", "space_group": "P4/mmm", "property": "relaxed structure and formation energy", "method": {"name": "r²SCAN", "program": "dft", "known_error": "On magnetic metals in our tests, it missed measured formation enthalpies by 0.08 eV per atom and volumes by 2% on average. Its competing phases and elements may have used any of our builds. Put on one zero, their energies agreed within 0.13 meV per atom in nine of ten, but about one magnetic run in fifty ended in another state."}, "notes": ["A learned potential took the relaxation's first steps, and DFT finished it. No distortion of lower symmetry was looked for, except any that an order of spins or orbitals brings, so the crystal may be unstable against one.", "The hull is built from a list of measured and predicted phases of these elements, in the same method. Most of those were relaxed by a learned potential and then loosely by DFT, which in a few left the potential's cell as it was.", "In our tests the cohesive energies of 22 transition metals missed by 0.4 eV per atom on average, and a compound carries its elements' errors in proportion.", "The states at the Fermi level are averaged over about 0.1 eV.", "r²SCAN can give a metal moments that are too large, or that the real one lacks, and can choose the wrong order."], "caution": "Some of these results are doubtful; see the notes after them.", "structure": {"cell": {"a": 4.461, "c": 2.925}, "sites": [["Pd", "2e", 0, 0.5, 0.5], ["Mn", "1a", 0, 0, 0], ["Al", "1c", 0.5, 0.5, 0]], "relaxed_in": "r²SCAN", "before_relaxation": {"source": "a calculated one from the Alexandria database", "space_group": "P4/mmm", "cell": {"a": 4.063, "c": 3.571}, "sites": [["Pd", "2e", 0, 0.5, 0.5], ["Mn", "1a", 0, 0, 0], ["Al", "1c", 0.5, 0.5, 0]]}}, "values": {"formation_energy_eV_per_atom": -0.706, "energy_above_hull_meV_per_atom": 29, "cohesive_energy_eV_per_atom": 4.46, "band_gap_eV": 0.0, "states_at_fermi_level_per_eV_per_atom": 0.4, "unenhanced_sommerfeld_coefficient_mJ_per_K2_per_mol_of_atoms": 0.94, "density_g_per_cm3": 8.41, "volume_Å3_per_atom": 14.56, "magnetic_order": "antiferromagnetic", "kind_of_order_is_decided_in_this_method": true, "net_moment_μB_per_formula_unit": 0.0, "dimensions_of_bonding": 3, "is_polar": false, "nearest_neighbours_Å": {"Pd–Al": 2.67, "Pd–Mn": 2.67}, "neighbours": {"Pd": "4 Mn at 2.67 Å, 4 Al at 2.67 Å and 2 Pd at 2.93 Å", "Mn": "8 Pd at 2.67 Å and 2 Mn at 2.93 Å", "Al": "8 Pd at 2.67 Å and 2 Al at 2.93 Å"}, "shortest_distances_of_other_pairs_Å": {"Mn–Al": 3.15}, "lowest_mixture_of_other_formulas": [{"formula": "PdAl", "space_group": "P2_13", "share_of_atoms": 0.5, "formation_energy_eV_per_atom": -0.926, "structure_is_from": "the Materials Project"}, {"formula": "MnPd", "space_group": "P4/mmm", "share_of_atoms": 0.5, "formation_energy_eV_per_atom": -0.544, "structure_is_from": "the Materials Project"}], "energy_above_that_mixture_meV_per_atom": 29}, "notes_on_the_results": {"notes": ["The crystal's relaxation moved far from the starting structure.", "The formation energy is relative to fcc Pd (ferromagnetic in r²SCAN, unlike the real metal; the moments lower that metal by about 10 meV per Pd atom), antiferromagnetic δ-Mn (lower in r²SCAN than its usual form) and fcc Al.", "Another structure of this formula, one from the Materials Project in space group Fm-3m, lies 12 meV per atom below the crystal. That structure has a formation energy of −0.718 eV per atom and 14.6 Å³ per atom, and is listed with 4 atoms in its primitive cell. On its own mesh of k-points, that structure's gap is zero in r²SCAN. The Materials Project or the COD lists a sample in that space group."]}, "run_times": {"relaxation_and_ground_state": ["The learned potential PET-OMat, first guess at the structure, which DFT may not use (4 atoms): 13 s on 4 vCPUs (AMD EPYC).", "r²SCAN single point, 18 runs (spin-polarised): from 6 s (4 atoms, 800 k-points, light settings) to 49 s (16 atoms, 196 k-points, light settings) on 4 vCPUs (Intel Xeon), summing to 5.4 min.", "r²SCAN single point (16 atoms, 256 k-points, spin-polarised, light settings): 8 s on 16 vCPUs (AMD EPYC).", "r²SCAN relaxation, 2 runs (4 atoms, spin-polarised): 16 s (648 k-points, 8 steps) and 38 s (686 k-points, 10 steps) on 4 vCPUs (Intel Xeon).", "r²SCAN relaxation, 3 runs (spin-polarised): from 9 s (8 atoms, 300 k-points, 7 steps) to 23 s (8 atoms, 7×7×7 k-mesh, 8 steps) on 16 vCPUs, summing to 52 s.", "r²SCAN single point with band energies (8 atoms, 768 k-points, bands at 175 k-points, spin-polarised): 6 s on 16 vCPUs (AMD EPYC).", "Together these used 44 vCPU-minutes."]}}